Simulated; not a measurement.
{"formula": "NiCoP4O12", "space_group": "C2/c", "property": "infrared spectrum", "method": {"name": "r²SCAN+U (U = 2.4 eV on Ni and 2.3 eV on Co), from the harmonic vibrations at Γ and the Born charges, with those charges from Berry phases, and with the electronic permittivity in HSE06", "program": "dft", "known_error": "In our tests of r²SCAN on 200 measured infrared and Raman lines of 41 crystals, half of the frequencies were within 1.6% and nine in ten within 7%, soft ones worst, but no intensity was compared with a measurement; none of those tests was on a magnet."}, "notes": ["In our tests HSE06's electronic permittivity was 5% below the measured one in MnO, and 7 to 25% below PBEsol+U's in four oxides.", "By symmetry, the optical modes are 25Ag + 26Bg, seen in Raman spectra alone; and 27Au + 27Bu, seen in infrared spectra alone.", "Only a few kinds of bond are examined in naming a mode's motion, so it may also stretch others.", "The lines are at their harmonic, transverse frequencies. Stability away from Γ wasn't calculated. Intensities are areas, averaged over directions and for a mole of the formula as it's written. A relative one has the largest as 100, and is null where symmetry forbids the line. Brackets give the direction of the field that is absorbed. Only the main shares of the kinetic energy are given.", "The remaining notes are on the crystal's structure and ground state.", "In our tests on oxides, the gap in r²SCAN with a U missed measured ones by 0.5 eV on average, and was about as often too wide as too narrow.", "r²SCAN+U can choose the wrong magnetic order, or give one to a crystal that really has none."], "values": {"infrared_active_lines": 54, "strongest_line_cm-1": 997, "its_intensity_km_per_mol": 2702, "total_intensity_km_per_mol": 12920, "highest_polar_longitudinal_frequency_cm-1": 1371, "lines": [{"frequency_cm-1": 71, "symmetry": "Ag", "relative_intensity": null, "raman_active": true, "kinetic_energy": "O 90%", "motion": "bends P₄O₁₂ groups"}, {"frequency_cm-1": 82, "symmetry": "Bg", "relative_intensity": null, "raman_active": true, "kinetic_energy": "O 87%", "motion": "bends P₄O₁₂ groups"}, {"frequency_cm-1": 96, "symmetry": "Ag", "relative_intensity": null, "raman_active": true, "kinetic_energy": "O 76%, P 22%", "motion": "turns P₄O₁₂ groups"}, {"frequency_cm-1": 98, "symmetry": "Bu (⊥ b)", "relative_intensity": 0, "raman_active": false, "kinetic_energy": "O 71%, P 27%"}, {"frequency_cm-1": 108, "symmetry": "Au (∥ b)", "relative_intensity": 0, "raman_active": false, "kinetic_energy": "O 51%, P 29%, Ni 20%", "motion": "shifts P₄O₁₂ groups"}, {"frequency_cm-1": 109, "symmetry": "Bg", "relative_intensity": null, "raman_active": true, "kinetic_energy": "O 65%, P 26%", "motion": "turns P₄O₁₂ groups"}, {"frequency_cm-1": 133, "symmetry": "Bg", "relative_intensity": null, "raman_active": true, "kinetic_energy": "O 61%, Co 23%, P 15%", "motion": "turns P₄O₁₂ groups"}, {"frequency_cm-1": 134, "symmetry": "Au (∥ b)", "relative_intensity": 0, "raman_active": false, "kinetic_energy": "O 63%, P 31%", "motion": "shifts P₄O₁₂ groups"}, {"frequency_cm-1": 140, "symmetry": "Au (∥ b)", "relative_intensity": 0, "raman_active": false, "kinetic_energy": "O 61%, Ni 26%", "motion": "bends P₄O₁₂ groups"}, {"frequency_cm-1": 141, "symmetry": "Bu (⊥ b)", "relative_intensity": 0, "raman_active": false, "kinetic_energy": "O 42%, Co 26%, Ni 21%"}, {"frequency_cm-1": 151, "symmetry": "Bg", "relative_intensity": null, "raman_active": true, "kinetic_energy": "Co 43%, O 40%, P 17%"}, {"frequency_cm-1": 160, "symmetry": "Ag", "relative_intensity": null, "raman_active": true, "kinetic_energy": "O 50%, Co 30%, P 20%", "motion": "turns P₄O₁₂ groups"}, {"frequency_cm-1": 160, "symmetry": "Bu (⊥ b)", "relative_intensity": 2, "raman_active": false, "kinetic_energy": "O 54%, Ni 26%, Co 16%"}, {"frequency_cm-1": 171, "symmetry": "Bu (⊥ b)", "relative_intensity": 2, "raman_active": false, "kinetic_energy": "Co 36%, O 32%, Ni 23%"}, {"frequency_cm-1": 177, "symmetry": "Bg", "relative_intensity": null, "raman_active": true, "kinetic_energy": "Co 44%, O 42%"}, {"frequency_cm-1": 181, "symmetry": "Au (∥ b)", "relative_intensity": 0, "raman_active": false, "kinetic_energy": "Co 38%, O 30%, Ni 27%"}, {"frequency_cm-1": 185, "symmetry": "Ag", "relative_intensity": null, "raman_active": true, "kinetic_energy": "O 51%, Co 31%, P 19%"}, {"frequency_cm-1": 188, "symmetry": "Bu (⊥ b)", "relative_intensity": 2, "raman_active": false, "kinetic_energy": "O 45%, Co 31%, Ni 16%"}, {"frequency_cm-1": 189, "symmetry": "Bg", "relative_intensity": null, "raman_active": true, "kinetic_energy": "O 75%", "motion": "bends P₄O₁₂ groups"}, {"frequency_cm-1": 195, "symmetry": "Au (∥ b)", "relative_intensity": 0, "raman_active": false, "kinetic_energy": "O 57%, Ni 34%"}, {"frequency_cm-1": 203, "symmetry": "Ag", "relative_intensity": null, "raman_active": true, "kinetic_energy": "O 69%, Co 18%"}, {"frequency_cm-1": 215, "symmetry": "Bu (⊥ b)", "relative_intensity": 2, "raman_active": false, "kinetic_energy": "O 61%, Co 22%", "motion": "bends P₄O₁₂ groups"}, {"frequency_cm-1": 216, "symmetry": "Au (∥ b)", "relative_intensity": 2, "raman_active": false, "kinetic_energy": "O 74%", "motion": "bends P₄O₁₂ groups"}, {"frequency_cm-1": 219, "symmetry": "Bg", "relative_intensity": null, "raman_active": true, "kinetic_energy": "O 65%, Co 21%"}, {"frequency_cm-1": 224, "symmetry": "Bu (⊥ b)", "relative_intensity": 2, "raman_active": false, "kinetic_energy": "Ni 65%, O 20%"}, {"frequency_cm-1": 225, "symmetry": "Ag", "relative_intensity": null, "raman_active": true, "kinetic_energy": "O 64%, P 30%", "motion": "turns P₄O₁₂ groups"}, {"frequency_cm-1": 231, "symmetry": "Au (∥ b)", "relative_intensity": 0, "raman_active": false, "kinetic_energy": "Ni 82%, O 16%"}, {"frequency_cm-1": 234, "symmetry": "Ag", "relative_intensity": null, "raman_active": true, "kinetic_energy": "O 87%", "motion": "bends P₄O₁₂ groups"}, {"frequency_cm-1": 247, "symmetry": "Bg", "relative_intensity": null, "raman_active": true, "kinetic_energy": "O 64%, Co 22%", "motion": "bends P₄O₁₂ groups"}, {"frequency_cm-1": 247, "symmetry": "Au (∥ b)", "relative_intensity": 2, "raman_active": false, "kinetic_energy": "O 71%", "motion": "bends P₄O₁₂ groups"}, {"frequency_cm-1": 249, "symmetry": "Bu (⊥ b)", "relative_intensity": 7, "raman_active": false, "kinetic_energy": "Ni 47%, O 40%"}, {"frequency_cm-1": 262, "symmetry": "Bu (⊥ b)", "relative_intensity": 5, "raman_active": false, "kinetic_energy": "O 70%, Ni 16%", "motion": "bends P₄O₁₂ groups"}, {"frequency_cm-1": 273, "symmetry": "Au (∥ b)", "relative_intensity": 2, "raman_active": false, "kinetic_energy": "O 48%, Ni 29%, Co 17%"}, {"frequency_cm-1": 284, "symmetry": "Bg", "relative_intensity": null, "raman_active": true, "kinetic_energy": "O 76%, P 17%", "motion": "bends P₄O₁₂ groups"}, {"frequency_cm-1": 286, "symmetry": "Ag", "relative_intensity": null, "raman_active": true, "kinetic_energy": "O 75%, P 19%", "motion": "bends P₄O₁₂ groups"}, {"frequency_cm-1": 296, "symmetry": "Bu (⊥ b)", "relative_intensity": 1, "raman_active": false, "kinetic_energy": "O 71%, Ni 22%", "motion": "bends P₄O₁₂ groups"}, {"frequency_cm-1": 312, "symmetry": "Au (∥ b)", "relative_intensity": 5, "raman_active": false, "kinetic_energy": "O 73%, Ni 17%", "motion": "bends P₄O₁₂ groups"}, {"frequency_cm-1": 315, "symmetry": "Bg", "relative_intensity": null, "raman_active": true, "kinetic_energy": "O 85%", "motion": "bends P₄O₁₂ groups"}, {"frequency_cm-1": 324, "symmetry": "Bu (⊥ b)", "relative_intensity": 1, "raman_active": false, "kinetic_energy": "O 94%", "motion": "bends P₄O₁₂ groups"}, {"frequency_cm-1": 331, "symmetry": "Ag", "relative_intensity": null, "raman_active": true, "kinetic_energy": "O 91%", "motion": "bends P₄O₁₂ groups"}, {"frequency_cm-1": 333, "symmetry": "Au (∥ b)", "relative_intensity": 1, "raman_active": false, "kinetic_energy": "O 90%", "motion": "bends P₄O₁₂ groups"}, {"frequency_cm-1": 342, "symmetry": "Au (∥ b)", "relative_intensity": 0, "raman_active": false, "kinetic_energy": "O 88%", "motion": "bends P₄O₁₂ groups"}, {"frequency_cm-1": 345, "symmetry": "Bu (⊥ b)", "relative_intensity": 0, "raman_active": false, "kinetic_energy": "O 90%", "motion": "bends P₄O₁₂ groups"}, {"frequency_cm-1": 346, "symmetry": "Ag", "relative_intensity": null, "raman_active": true, "kinetic_energy": "O 91%", "motion": "bends P₄O₁₂ groups"}, {"frequency_cm-1": 347, "symmetry": "Bg", "relative_intensity": null, "raman_active": true, "kinetic_energy": "O 79%, P 17%", "motion": "bends P₄O₁₂ groups"}, {"frequency_cm-1": 370, "symmetry": "Bu (⊥ b)", "relative_intensity": 2, "raman_active": false, "kinetic_energy": "O 80%", "motion": "bends P₄O₁₂ groups"}, {"frequency_cm-1": 372, "symmetry": "Au (∥ b)", "relative_intensity": 1, "raman_active": false, "kinetic_energy": "O 85%", "motion": "bends P₄O₁₂ groups"}, {"frequency_cm-1": 382, "symmetry": "Bg", "relative_intensity": null, "raman_active": true, "kinetic_energy": "O 79%, P 19%", "motion": "bends P₄O₁₂ groups"}, {"frequency_cm-1": 389, "symmetry": "Ag", "relative_intensity": null, "raman_active": true, "kinetic_energy": "O 79%, P 21%", "motion": "bends P₄O₁₂ groups"}, {"frequency_cm-1": 400, "symmetry": "Ag", "relative_intensity": null, "raman_active": true, "kinetic_energy": "O 72%, P 25%", "motion": "bends P₄O₁₂ groups"}, {"frequency_cm-1": 404, "symmetry": "Bu (⊥ b)", "relative_intensity": 0, "raman_active": false, "kinetic_energy": "O 81%", "motion": "bends P₄O₁₂ groups"}, {"frequency_cm-1": 411, "symmetry": "Bg", "relative_intensity": null, "raman_active": true, "kinetic_energy": "O 79%, P 20%", "motion": "bends P₄O₁₂ groups"}, {"frequency_cm-1": 413, "symmetry": "Au (∥ b)", "relative_intensity": 0, "raman_active": false, "kinetic_energy": "O 87%", "motion": "bends P₄O₁₂ groups"}, {"frequency_cm-1": 432, "symmetry": "Bg", "relative_intensity": null, "raman_active": true, "kinetic_energy": "O 83%, P 17%", "motion": "bends P₄O₁₂ groups"}, {"frequency_cm-1": 443, "symmetry": "Ag", "relative_intensity": null, "raman_active": true, "kinetic_energy": "O 91%", "motion": "bends P₄O₁₂ groups"}, {"frequency_cm-1": 447, "symmetry": "Ag", "relative_intensity": null, "raman_active": true, "kinetic_energy": "O 60%, P 40%", "motion": "bends P₄O₁₂ groups"}, {"frequency_cm-1": 450, "symmetry": "Bg", "relative_intensity": null, "raman_active": true, "kinetic_energy": "O 61%, P 39%", "motion": "bends P₄O₁₂ groups"}, {"frequency_cm-1": 454, "symmetry": "Bu (⊥ b)", "relative_intensity": 0, "raman_active": false, "kinetic_energy": "O 53%, P 42%", "motion": "bends P₄O₁₂ groups"}, {"frequency_cm-1": 459, "symmetry": "Au (∥ b)", "relative_intensity": 2, "raman_active": false, "kinetic_energy": "O 53%, P 43%", "motion": "bends P₄O₁₂ groups"}, {"frequency_cm-1": 494, "symmetry": "Bu (⊥ b)", "relative_intensity": 21, "raman_active": false, "kinetic_energy": "O 64%, P 34%", "motion": "bends P₄O₁₂ groups"}, {"frequency_cm-1": 494, "symmetry": "Au (∥ b)", "relative_intensity": 27, "raman_active": false, "kinetic_energy": "O 62%, P 35%", "motion": "bends P₄O₁₂ groups"}, {"frequency_cm-1": 502, "symmetry": "Ag", "relative_intensity": null, "raman_active": true, "kinetic_energy": "O 71%, P 28%", "motion": "bends P₄O₁₂ groups"}, {"frequency_cm-1": 517, "symmetry": "Bu (⊥ b)", "relative_intensity": 9, "raman_active": false, "kinetic_energy": "O 81%, P 17%", "motion": "bends P₄O₁₂ groups"}, {"frequency_cm-1": 531, "symmetry": "Bg", "relative_intensity": null, "raman_active": true, "kinetic_energy": "O 75%, P 23%", "motion": "bends P₄O₁₂ groups"}, {"frequency_cm-1": 532, "symmetry": "Au (∥ b)", "relative_intensity": 0, "raman_active": false, "kinetic_energy": "O 91%", "motion": "bends P₄O₁₂ groups"}, {"frequency_cm-1": 543, "symmetry": "Bu (⊥ b)", "relative_intensity": 9, "raman_active": false, "kinetic_energy": "O 75%, P 23%", "motion": "bends P₄O₁₂ groups"}, {"frequency_cm-1": 563, "symmetry": "Au (∥ b)", "relative_intensity": 2, "raman_active": false, "kinetic_energy": "O 67%, P 30%", "motion": "bends P₄O₁₂ groups"}, {"frequency_cm-1": 567, "symmetry": "Ag", "relative_intensity": null, "raman_active": true, "kinetic_energy": "O 79%, P 21%", "motion": "bends P₄O₁₂ groups"}, {"frequency_cm-1": 568, "symmetry": "Bg", "relative_intensity": null, "raman_active": true, "kinetic_energy": "O 82%, P 17%", "motion": "bends P₄O₁₂ groups"}, {"frequency_cm-1": 577, "symmetry": "Au (∥ b)", "relative_intensity": 3, "raman_active": false, "kinetic_energy": "O 71%, P 28%", "motion": "bends P₄O₁₂ groups"}, {"frequency_cm-1": 584, "symmetry": "Bu (⊥ b)", "relative_intensity": 0, "raman_active": false, "kinetic_energy": "O 73%, P 26%", "motion": "bends P₄O₁₂ groups"}, {"frequency_cm-1": 598, "symmetry": "Bg", "relative_intensity": null, "raman_active": true, "kinetic_energy": "O 84%, P 15%", "motion": "bends P₄O₁₂ groups"}, {"frequency_cm-1": 605, "symmetry": "Ag", "relative_intensity": null, "raman_active": true, "kinetic_energy": "O 83%, P 16%", "motion": "bends P₄O₁₂ groups"}, {"frequency_cm-1": 658, "symmetry": "Bg", "relative_intensity": null, "raman_active": true, "kinetic_energy": "O 52%, P 48%", "motion": "stretches P–O symmetrically"}, {"frequency_cm-1": 677, "symmetry": "Ag", "relative_intensity": null, "raman_active": true, "kinetic_energy": "O 54%, P 46%", "motion": "stretches P–O symmetrically"}, {"frequency_cm-1": 709, "symmetry": "Bu (⊥ b)", "relative_intensity": 6, "raman_active": false, "kinetic_energy": "P 63%, O 37%", "motion": "stretches P–O"}, {"frequency_cm-1": 710, "symmetry": "Au (∥ b)", "relative_intensity": 1, "raman_active": false, "kinetic_energy": "P 63%, O 37%", "motion": "stretches P–O"}, {"frequency_cm-1": 730, "symmetry": "Bu (⊥ b)", "relative_intensity": 8, "raman_active": false, "kinetic_energy": "P 52%, O 48%", "motion": "stretches P–O"}, {"frequency_cm-1": 735, "symmetry": "Au (∥ b)", "relative_intensity": 3, "raman_active": false, "kinetic_energy": "O 52%, P 47%", "motion": "stretches P–O"}, {"frequency_cm-1": 785, "symmetry": "Ag", "relative_intensity": null, "raman_active": true, "kinetic_energy": "P 72%, O 28%", "motion": "stretches P–O"}, {"frequency_cm-1": 808, "symmetry": "Bg", "relative_intensity": null, "raman_active": true, "kinetic_energy": "P 73%, O 27%", "motion": "stretches P–O"}, {"frequency_cm-1": 914, "symmetry": "Bg", "relative_intensity": null, "raman_active": true, "kinetic_energy": "O 87%", "motion": "stretches P–O antisymmetrically"}, {"frequency_cm-1": 914, "symmetry": "Ag", "relative_intensity": null, "raman_active": true, "kinetic_energy": "O 87%", "motion": "stretches P–O antisymmetrically"}, {"frequency_cm-1": 997, "symmetry": "Bu (⊥ b)", "relative_intensity": 100, "raman_active": false, "kinetic_energy": "O 78%, P 22%", "motion": "stretches P–O"}, {"frequency_cm-1": 1010, "symmetry": "Au (∥ b)", "relative_intensity": 3, "raman_active": false, "kinetic_energy": "O 73%, P 27%", "motion": "stretches P–O"}, {"frequency_cm-1": 1010, "symmetry": "Bu (⊥ b)", "relative_intensity": 5, "raman_active": false, "kinetic_energy": "O 76%, P 24%", "motion": "stretches P–O"}, {"frequency_cm-1": 1021, "symmetry": "Au (∥ b)", "relative_intensity": 80, "raman_active": false, "kinetic_energy": "O 78%, P 21%", "motion": "stretches P–O"}, {"frequency_cm-1": 1035, "symmetry": "Ag", "relative_intensity": null, "raman_active": true, "kinetic_energy": "O 69%, P 31%", "motion": "stretches P–O"}, {"frequency_cm-1": 1040, "symmetry": "Bg", "relative_intensity": null, "raman_active": true, "kinetic_energy": "O 72%, P 28%", "motion": "stretches P–O"}, {"frequency_cm-1": 1062, "symmetry": "Ag", "relative_intensity": null, "raman_active": true, "kinetic_energy": "O 97%", "motion": "stretches P–O"}, {"frequency_cm-1": 1072, "symmetry": "Bg", "relative_intensity": null, "raman_active": true, "kinetic_energy": "O 91%", "motion": "stretches P–O"}, {"frequency_cm-1": 1081, "symmetry": "Bu (⊥ b)", "relative_intensity": 34, "raman_active": false, "kinetic_energy": "O 78%, P 22%", "motion": "stretches P–O"}, {"frequency_cm-1": 1099, "symmetry": "Au (∥ b)", "relative_intensity": 0, "raman_active": false, "kinetic_energy": "O 78%, P 22%", "motion": "stretches P–O"}, {"frequency_cm-1": 1106, "symmetry": "Bu (⊥ b)", "relative_intensity": 4, "raman_active": false, "kinetic_energy": "O 76%, P 24%", "motion": "stretches P–O"}, {"frequency_cm-1": 1107, "symmetry": "Au (∥ b)", "relative_intensity": 2, "raman_active": false, "kinetic_energy": "O 77%, P 22%", "motion": "stretches P–O"}, {"frequency_cm-1": 1129, "symmetry": "Bg", "relative_intensity": null, "raman_active": true, "kinetic_energy": "O 69%, P 31%", "motion": "stretches P–O"}, {"frequency_cm-1": 1148, "symmetry": "Ag", "relative_intensity": null, "raman_active": true, "kinetic_energy": "O 67%, P 33%", "motion": "stretches P–O"}, {"frequency_cm-1": 1275, "symmetry": "Bu (⊥ b)", "relative_intensity": 16, "raman_active": false, "kinetic_energy": "O 61%, P 39%", "motion": "stretches P–O antisymmetrically"}, {"frequency_cm-1": 1276, "symmetry": "Bg", "relative_intensity": null, "raman_active": true, "kinetic_energy": "O 60%, P 40%", "motion": "stretches P–O antisymmetrically"}, {"frequency_cm-1": 1284, "symmetry": "Ag", "relative_intensity": null, "raman_active": true, "kinetic_energy": "O 62%, P 38%", "motion": "stretches P–O"}, {"frequency_cm-1": 1286, "symmetry": "Au (∥ b)", "relative_intensity": 5, "raman_active": false, "kinetic_energy": "O 60%, P 40%", "motion": "stretches P–O antisymmetrically"}, {"frequency_cm-1": 1292, "symmetry": "Bu (⊥ b)", "relative_intensity": 63, "raman_active": false, "kinetic_energy": "O 60%, P 40%", "motion": "stretches P–O antisymmetrically"}, {"frequency_cm-1": 1307, "symmetry": "Ag", "relative_intensity": null, "raman_active": true, "kinetic_energy": "O 60%, P 40%", "motion": "stretches P–O"}, {"frequency_cm-1": 1324, "symmetry": "Au (∥ b)", "relative_intensity": 32, "raman_active": false, "kinetic_energy": "O 61%, P 39%", "motion": "stretches P–O antisymmetrically"}, {"frequency_cm-1": 1340, "symmetry": "Bg", "relative_intensity": null, "raman_active": true, "kinetic_energy": "O 59%, P 40%", "motion": "stretches P–O antisymmetrically"}]}, "structure": {"cell": {"a": 11.72, "b": 8.29, "c": 9.875, "beta": 118.26}, "sites": [["Ni", "4c", 0.25, 0.25, 0], ["Co", "4e", 0, 0.5549, 0.25], ["P", "8f", 0.0092, 0.2365, 0.4761], ["P", "8f", 0.1962, 0.0074, 0.697], ["O", "8f", 0.0346, 0.3802, 0.4079], ["O", "8f", 0.0503, 0.2547, 0.9181], ["O", "8f", 0.0766, 0.1105, 0.1561], ["O", "8f", 0.1424, 0.1409, 0.5646], ["O", "8f", 0.2025, 0.4162, 0.8249], ["O", "8f", 0.2343, 0.0773, 0.8491]], "relaxed_in": "r²SCAN+U (U = 2.4 eV on Ni and 2.3 eV on Co)", "starting_structure": "a calculated one from the Alexandria database"}, "ground_state": {"method": "r²SCAN+U", "program": "dft", "energy_above_hull_meV_per_atom": 0, "magnetic_order": "antiferromagnetic"}, "notes_on_the_results": {"notes": ["The Born charges, as means over directions and each element's atoms, are 2.24 for Ni, 2.50 for Co, 3.67 for P and −1.62 for O. A line's dipole needn't follow from the mean Born charges, since their principal values run from −3.22 to −0.90 for O."]}, "run_times": {"this_property": ["r²SCAN+U finite-difference Γ-point phonons with their ground state (72 atoms, 18 k-points, spin-polarised): 49 min on 16 vCPUs (AMD EPYC).", "r²SCAN+U single point with Berry-phase polarisation, 55 runs (72 atoms, 18 k-points, spin-polarised): 18 s to 3.1 min each on 16 vCPUs, summing to 70 min.", "HSE06 single point (72 atoms, 4 k-points, spin-polarised): 14 min on 16 vCPUs (AMD EPYC).", "HSE06 DFPT permittivity and Born charges with their ground state (72 atoms, 4 k-points, further k-points of its own for the field's response, spin-polarised): 13 min on 32 vCPUs (AMD EPYC).", "Together these used 42 vCPU-hours."]}}